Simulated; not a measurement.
{"property": "binding of a point defect to a dislocation", "host": "AlAs", "host_structure": "zinc-blende", "dislocation": "90° Shockley partial", "burgers_vector": "1/6⟨112⟩, 2.32 Å long", "line": "⟨110⟩", "glide_plane": "{111}", "core": "Al core", "form": "glide set, with the double-period reconstruction", "defect": "Ge in place of Al", "series": ["Substitutes for Al, and its vacancy, at the 90° Shockley partial (Al core; double period) in AlAs, by defect", "Ge in place of Al at the dislocations of AlAs, by dislocation"], "definition": "The defect's energy in the perfect crystal less that at its best place found at the core, each over the same cell without it, so that a positive value means attraction. The defect is defined by the atoms added and removed, and may take any shape. The main value has the Fermi level at the middle of each method's own gap, and on each side the charge that HSE06 makes stable there, among those found. The cores' own bands keep their filling.", "cell": "A periodic cell of 576 atoms, 16.1 Å long along the line, has two straight dislocations of opposite sign, joined by a ribbon of intrinsic stacking fault. Each lies 20 Å from the nearest other, and the cell was strained to cancel its mean stress, except along the line. The two cores are chemically unlike, and can carry opposite charges, which shifts each one's electrostatic potential. One dislocation takes the defect.", "method": "Plane-wave PAW DFT in our DFT code, at 0 K, with no vibrations or spin–orbit coupling. Every run has a cutoff of 330 eV (the middle of its fade, and below the program's default for many elements), with our DFT code's larger frozen core for As, and Gaussian smearing of 0.01 eV. r²SCAN relaxed the structures, at its own lattice. The values in HSE06 and a dielectric-dependent r²SCAN hybrid (12.1% exact exchange, which is 1/ε∞ in r²SCAN) are single points on those. Each supercell's energy follows our DFT code's search for lower electronic states, magnetic ones included. The reference is a perfect supercell of 576 atoms with the same length along the line. Forces are under 0.02 eV/Å, at the k-point (¼, ¼, ¼). Charged cells have Kumagai and Oba's correction, with r²SCAN's static permittivity (a mean of 10.3), and the two cells are aligned by the potential at the atoms farthest from the cores. A charge counts only where our own test finds its carriers bound to the defect, and not spread through the cell or along a core. A carrier that only a hybrid's own relaxation would trap is missed.", "search": "At the core the learned potential PET-MAD made 64 relaxations, from unlike sites and from random leaps. At each charge of the main search another learned potential relaxed 44 starts. DFT relaxed 20 structures: the lowest of those and some sites picked for their strain or bonding, and at other charges its own lowest and some with a bond opened. The perfect crystal was searched likewise, with 8 in DFT.", "known_errors": "This kind of calculation missed its small check against measurements. In Si, r²SCAN binds neutral O 44% and neutral B 90% more strongly than measured, and neutral Au 53% more weakly, though measurements average over sites. A weaker check of sites, mostly against images of nitride alloys, passed with 9 of 10: in eight cases in GaN, AlN and diamond (four from one experiment) r²SCAN puts the solute on the observed side of the core, as its size alone would, and in GaN it picks the dislocation that gathers more Al, but not the one that gathers more Mg. Binding energies in other hosts, and the charge levels, are unchecked. In 15 repeats, a cell with 1.8 times the atoms changed r²SCAN's binding by 0.025 eV (3%) on average, and by up to 0.08 eV (20%) for a charged dopant in GaAs. In 5, a longer line changed it by 0.016 eV (1%) on average. In 29 random cases, two searches from different seeds, one twice as wide and neither with exchanges of atoms, gave main values within 0.05 eV in 25. For a vacancy and an interstitial in SiC they differed by 0.6 and 0.7 eV (19 and 66%). In 6 cases the energy at some charge differed by over 0.1 eV, so the other charges and the levels are less sure. On 67 bindings in 14 semiconductors, r²SCAN in VASP differed by 0.024 eV (2%) on average, and at most by 0.18 eV (43%), for Cu in InP. That leaves out five in which VASP ended in another spin state, and those in which it gave no value. In 58 tests of r²SCAN, PBEsol and RPBE on small cells, these settings gave forces within 0.5% of those at 600 eV with the default cores.", "doubts": ["A charged defect's binding here includes the electrostatic potential of a charged line, which depends on the distance to the other core, and in a real crystal on its screening."], "charge": {"at_the_core": 1, "in_the_perfect_crystal": 1}, "binding_energy_eV": {"r²SCAN": 1.39, "HSE06": 1.33, "dielectric-dependent r²SCAN hybrid": 1.42}, "agreement": "All find attraction. They span 0.09 eV, or 7% of their mean size.", "by_charge": {"+3": {"r²SCAN at the core": "3 As + 1 Al at 2.45–2.61 Å, 0.0 μB, but not stable while the clean core is neutral, so the core itself may hold these carriers", "r²SCAN in the perfect crystal": "not calculated"}, "+2": {"r²SCAN at the core": "3 As + 1 Al at 2.45–2.60 Å, 1.0 μB, but not stable while the clean core is neutral, so the core itself may hold these carriers", "r²SCAN in the perfect crystal": "not calculated"}, "+1": {"r²SCAN at the core": "3 As + 1 Al at 2.46–2.61 Å, 0.0 μB", "r²SCAN in the perfect crystal": "4 As at 2.46 Å, 0.0 μB", "binding_eV": {"r²SCAN": 1.39, "HSE06": 1.33}}, "0": {"r²SCAN at the core": "changes the other dislocation's bonds, probably by passing carriers to it", "r²SCAN in the perfect crystal": "4 As at 2.54 Å, 1.0 μB"}, "−1": {"r²SCAN at the core": "changes the other dislocation's bonds, probably by passing carriers to it", "r²SCAN in the perfect crystal": "4 As at 2.61–2.62 Å, 0.0 μB, and metastable, as freeing carriers to a band gains 0.11 eV"}, "−3": {"r²SCAN at the core": "not calculated", "r²SCAN in the perfect crystal": "leaves electrons in a band"}}, "charge_levels": {"about": "Transitions between the charges that count, in eV above the perfect crystal's valence edge, so with no shallow, hydrogen-like ones. HSE06 has only the charges that r²SCAN makes stable, or nearly so, in or near its gap, at the core or in the crystal. The core's are given only within the window in which the clean core stays neutral, as judged by the clean array's bands and by opening a bond to trap two carriers. Here it's narrowed by a deeper trap, which separate runs found by relaxing a guest's charged form without the guest.", "r²SCAN": {"crystal's_gap": 1.81, "in_the_perfect_crystal": {"+1/0": 1.57}, "window": [0.81, 1.29], "at_the_core": "none found", "binding_eV_with_the_Fermi_level_at_the_window's_ends": [1.39, 1.39]}, "HSE06": {"crystal's_gap": 2.09, "in_the_perfect_crystal": {"+1/0": 1.87}, "window": [0.97, 1.68], "at_the_core": "none found", "binding_eV_with_the_Fermi_level_at_the_window's_ends": [1.33, 1.33]}}, "by_place": {"about": "r²SCAN's binding at each unlike place that it relaxed, with the charge +1 there and in the perfect crystal.", "columns": ["x from the core's middle (Å)", "y", "the clean site's volume (% over the crystal's)", "nearest atoms", "binding (eV)"], "rows": [[-3.0, 0.6, 5.0, "3 As + 1 Al at 2.46–2.61 Å", 1.39], [2.8, 0.6, 6.2, "3 As + 1 Al at 2.45–2.61 Å", 1.39], [-0.8, 0.7, 1.8, "3 As + 1 Al at 2.44–2.57 Å", 1.37], [-1.3, 3.8, -5.0, "4 As at 2.43–2.47 Å", 0.51], [-0.3, -2.8, 6.4, "4 As at 2.47–2.55 Å", 0.13], [9.2, -9.4, 0.0, "4 As at 2.46–2.47 Å", 0.02, "between the dislocations"]]}, "structures_in_r²SCAN": {"about": "Of the main states. Atoms are given in Å from the guest, with z along the line, and at the core y normal to {111}. The crystal's nearest neighbours are 2.46 Å apart. A Löwdin charge depends on its basis, and suits only a comparison of the two places.", "clean_core": {"period_ang": 8.03, "in_8.03_ang_of_line": {"rings_of_3_4_5_or_7_atoms": {"5": 4, "7": 8}, "atoms_without_their_four_usual_neighbours": {"Al bonded to 1 Al and 3 As": 4}}, "shortest_and_longest_bonds_ang": {"Al–As": [2.4, 2.6], "Al–Al": [2.57, 2.58]}, "least_and_greatest_bond_angle_deg": [92, 136]}, "at_the_core": {"ang_from_the_core's_middle": 3.1, "side": "the extra half-plane's (compressed)", "clean_site's_Voronoi_volume_percent_over_the_crystal's": 5.0, "clean_site's_neighbours": {"Al": 1, "As": 3}, "electron's_potential_energy_at_the_clean_site_over_the_far_atoms'_eV": 1.01, "nearest_atoms": "3 As + 1 Al at 2.46–2.61 Å", "ang_off_its_site": 0.07, "host_atoms_that_moved_over_0.3_bonds": 0, "Lowdin_charge_e": 0.12, "moment_added_to_the_cell_muB": 0.0, "charge_correction_eV": 0.07, "atoms": ["Ge 0.00 0.00 0.00", "As -0.54 2.39 -0.26", "As -1.36 -1.00 1.80", "As -1.08 -0.95 -2.07", "Al 2.34 -0.01 1.14", "Al 1.77 3.19 -0.35", "Al -0.20 -0.19 3.81", "As 3.65 -1.01 -0.62", "Al -0.78 -3.44 1.75", "Al -1.64 3.14 1.78", "As 2.84 2.33 1.65", "Al -3.66 -0.18 1.77", "As 2.08 -1.03 3.39", "Al -3.50 -0.17 -2.20", "Al -0.74 -3.43 -2.20", "As 0.61 -4.12 -0.23", "Al -1.63 3.11 -2.33", "Al -0.16 -0.20 -4.24", "As 2.86 2.32 -2.37", "As -0.49 2.27 3.75"]}, "in_the_perfect_crystal": {"nearest_atoms": "4 As at 2.46 Å", "ang_off_its_site": 0.0, "host_atoms_that_moved_over_0.3_bonds": 0, "Lowdin_charge_e": 0.28, "moment_added_to_the_cell_muB": 0.0, "charge_correction_eV": 0.07, "atoms": ["Ge 0.00 0.00 0.00", "As -2.32 -0.82 0.00", "As 0.00 2.46 0.00", "As 1.16 -0.82 2.01", "As 1.16 -0.82 -2.01", "Al -1.18 3.28 -2.04", "Al 3.51 0.02 1.99", "Al 3.51 0.02 -1.99", "Al -3.48 0.02 -2.04", "Al -3.48 0.02 2.04", "Al -1.18 3.28 2.04", "Al 1.15 -3.31 1.99", "Al -2.30 -3.31 0.00", "Al 1.15 -3.31 -2.00", "Al 2.36 3.28 0.00", "Al -0.03 0.02 4.04", "Al -0.03 0.02 -4.04"]}}, "run_times": ["r²SCAN relaxation of the host alone in the dipole's cell, with a search for lower electronic states, in our DFT code (576 atoms): 30 s on one H100.", "a search of a defect's sites and shapes, with the learned potential PET-MAD, 2 runs (576 atoms): 133 to 209 s each on 16 vCPUs (AMD EPYC, Intel Xeon).", "r²SCAN relaxation of the defect in the dipole's cell, with a search for lower electronic states, in our DFT code, 20 runs (576 atoms): 29 to 147 s each on one H100.", "relaxations with a learned potential, and not DFT, 9 runs (576 atoms): 3 to 5 s each on one shared H100.", "r²SCAN relaxation of the host after the guest has left, in the dipole's cell, with a search for lower electronic states, in our DFT code (576 atoms): 44 s on one H100.", "HSE06 single point of the defect in the dipole's cell, with a search for lower electronic states, in our DFT code, 3 runs (576 atoms): 49 to 72 s each on one H100.", "HSE06 single point of the host alone in the dipole's cell, with a search for lower electronic states, in our DFT code (576 atoms): 49 s on one H100.", "r²SCAN relaxation of carriers that the clean core traps, in the dipole's cell, with a search for lower electronic states, in our DFT code, 2 runs (576 atoms): 29 to 52 s each on one H100.", "HSE06 single point of carriers that the clean core traps, in the dipole's cell, with a search for lower electronic states, in our DFT code (576 atoms): 49 s on one H100.", "dielectric-dependent r²SCAN hybrid single point of the defect in the dipole's cell, with a search for lower electronic states, in our DFT code (576 atoms): 70 s on one H100.", "dielectric-dependent r²SCAN hybrid single point of the host alone in the dipole's cell, with a search for lower electronic states, in our DFT code (576 atoms): 77 s on one H100.", "r²SCAN relaxation of the host alone in the perfect supercell, with a search for lower electronic states, in our DFT code (576 atoms): 24 s on one H100.", "r²SCAN relaxation of the defect in the perfect supercell, with a search for lower electronic states, in our DFT code, 8 runs (576 atoms): 27 to 69 s each on one H100.", "HSE06 single point of the defect in the perfect supercell, with a search for lower electronic states, in our DFT code, 3 runs (576 atoms): 54 to 59 s each on one H100.", "HSE06 single point of the host alone in the perfect supercell, with a search for lower electronic states, in our DFT code (576 atoms): 50 s on one H100.", "dielectric-dependent r²SCAN hybrid single point of the defect in the perfect supercell, with a search for lower electronic states, in our DFT code (576 atoms): 69 s on one H100.", "dielectric-dependent r²SCAN hybrid single point of the host alone in the perfect supercell, with a search for lower electronic states, in our DFT code (576 atoms): 72 s on one H100."]}